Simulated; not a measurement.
{"material": "amorphous Si₅₀B₃₄Zr₁₆ oxynitride with 5% N", "family": "silicate glasses and oxynitrides", "design": {"base": "Si", "second": "B", "second_percent": 34, "third": "Zr", "third_percent": 16, "fourth": null, "fourth_percent": 0, "nitrogen": 5}, "nominal_atomic_percent": {"B": 12.21, "N": 3.2, "O": 60.89, "Si": 17.95, "Zr": 5.74}, "method": "One cell of this glass, which learned potentials quenched from the melt and DFT then relaxed. One cell's values scatter about the glass's. Springs kept the hot anions from pairing. So fast a quench leaves more disorder than a real glass has, and the composition may really crystallise or unmix. VASP then calculated the cells in r²SCAN+rVV10 at one k-point, without spin. A cell counts as relaxed if no force is over 0.15 eV/Å. A learned potential proposes how the ions follow a strain or a field, and directions in which it slides are pinned. That can leave one cell's modulus a fifth too high. The moduli are Voigt's averages, an upper bound. Neighbours are counted within 1.32 times the cation's usual distance to its three nearest anions, and their means are over the cations. The mean bond length averages each kind of bond's median. The formation energy is from the elements' crystals and molecules, whose runs had their own cutoff and k-meshes, with no correction. The electrons' responses are plain r²SCAN's. The spectrum is of independent electrons on a finer mesh, with the empty bands raised by HSE06's shift. Tauc's line is fitted where α is 30,000 to 200,000 per cm, and no gap is given where it ends well below the cells' lowest transitions. The index is at 633 nm, from ε∞ in a finite field, with that spectrum's dispersion.", "check_against_measurements": {"summary": "Against measurements on dense films and bulk glasses of oxides and oxynitrides, this method's mean error, and its root-mean-square error in a change, were: density 1% low and 5% (45 cases); Young's modulus 18% low and 21% (29 cases); index 1% high and 3% (34 cases); dielectric constant κ 3% low and 37% (76 cases); Tauc gap 13% low and 23% (31 cases, and 1 with no value). Over amorphous materials of all sorts, they were 1% high and 2% for 50 bond lengths, and 1% high and 13% for 53 coordination numbers. No formation energy or thermal conductivity was compared.", "properties": {"density": {"bar": "met", "least_change_taken_as_resolved": "12%"}, "Young's modulus": {"bar": "missed, with an error in a change of 21% (23% among films), against a bar of 11% and 64% for predicting no change", "least_change_taken_as_resolved": "26%"}, "refractive index": {"bar": "missed, with an error in a change of 4.1% among films, against a bar of 3.5% and 19% for predicting no change", "least_change_taken_as_resolved": "7%"}, "dielectric constant κ": {"bar": "missed, with an error in a change of 37% (45% among films), against a bar of 15% and 90% for predicting no change", "least_change_taken_as_resolved": "57%"}, "Tauc gap": {"bar": "missed, with an error in a change of 23%, against a bar of 9% and 39% for predicting no change", "least_change_taken_as_resolved": "26%"}, "mean bond length": {"bar": "missed, with an error in a change of 2.7% among films, against a bar of 2% and 22% for predicting no change", "least_change_taken_as_resolved": "4%"}, "mean coordination number": {"bar": "missed, with an error in a change of 13% (15% among films), against a bar of 10% and 69% for predicting no change", "least_change_taken_as_resolved": "17%"}}}, "atoms_in_the_cell": {"B": 11, "N": 3, "O": 60, "Si": 18, "Zr": 6}, "density_g_per_cm3": 2.6, "youngs_modulus_gpa": 58.953, "mean_coordination": 3.914, "mean_bond_length_angstrom": 1.651, "formation_energy_ev_per_atom": -2.829, "static_dielectric_constant": 5.099, "refractive_index": 1.585, "tauc_gap_ev": 5.88, "bulk_modulus_gpa": 43.404, "shear_modulus_gpa": 23.144, "electronic_dielectric_constant": 2.471, "hse06_gap_between_levels_at_gamma_ev": 4.953, "failures": [], "structure_from_the_learned_potential": {"cubic_cell_side_angstrom": 11.125, "positions_angstrom": {"B": [[4.29, 10.437, 9.613], [4.503, 3.948, 8.734], [9.435, 3.558, 1.478], [9.762, 7.634, 3.493], [9.857, 0.582, 7.447], [6.526, 2.422, 10.935], [9.389, 9.435, 8.66], [4.85, 1.639, 9.439], [0.863, 8.183, 6.033], [0.201, 4.906, 0.113], [8.222, 6.395, 4.875]], "N": [[6.828, 6.073, 4.868], [8.482, 4.162, 2.444], [10.444, 4.519, 1.182]], "O": [[2.421, 0.709, 5.973], [5.872, 9.273, 6.5], [9.166, 5.54, 5.435], [1.203, 9.239, 5.146], [2.27, 11.075, 3.512], [0.242, 7.042, 5.639], [8.674, 7.586, 4.328], [11.038, 6.072, 10.59], [3.784, 9.497, 4.906], [10.321, 6.433, 3.112], [2.335, 8.412, 2.872], [6.251, 0.42, 7.598], [4.771, 4.935, 7.875], [10.457, 5.308, 7.588], [3.429, 4.17, 4.96], [8.55, 5.629, 9.451], [7.789, 9.475, 8.428], [2.102, 5.94, 9.012], [5.788, 3.336, 5.865], [10.037, 10.328, 7.737], [1.645, 10.778, 8.841], [6.758, 7.742, 10.88], [9.852, 3.405, 9.351], [1.104, 8.49, 7.314], [1.813, 5.08, 3.132], [8.522, 10.771, 3.676], [6.715, 6.907, 7.745], [1.36, 4.233, 10.95], [9.614, 9.628, 10.079], [0.79, 10.637, 0.169], [3.43, 9.998, 10.578], [10.91, 1.052, 6.744], [3.734, 4.052, 9.85], [7.567, 2.256, 10.025], [6.011, 10.989, 4.445], [10.099, 0.966, 10.103], [8.722, 6.739, 1.144], [1.385, 8.458, 10.132], [5.109, 2.685, 8.529], [7.714, 9.071, 1.82], [5.945, 8.466, 3.994], [9.607, 10.817, 1.299], [7.819, 1.529, 5.348], [9.687, 8.023, 8.446], [4.107, 0.584, 9.09], [4.143, 1.816, 4.253], [9.237, 2.426, 0.786], [5.253, 9.63, 9.076], [6.539, 3.269, 0.855], [7.143, 1.73, 2.844], [1.64, 2.497, 4.079], [7.955, 4.065, 7.499], [4.334, 6.426, 3.604], [3.101, 6.058, 0.446], [10.12, 8.809, 2.927], [6.403, 6.736, 2.179], [8.814, 1.314, 7.839], [0.658, 4.514, 5.415], [5.397, 1.698, 10.681], [5.676, 3.814, 3.313]], "Si": [[8.978, 9.875, 2.432], [6.326, 9.984, 7.882], [6.962, 3.296, 2.428], [2.62, 1.246, 4.462], [5.874, 6.888, 3.702], [5.408, 9.595, 4.983], [7.359, 0.692, 4.067], [1.874, 4.076, 4.396], [9.218, 4.586, 8.462], [10.71, 5.576, 5.964], [9.436, 5.591, 2.022], [2.427, 9.535, 4.006], [7.352, 7.615, 1.222], [9.194, 2.264, 10.293], [10.324, 10.764, 10.991], [1.836, 9.991, 10.244], [4.769, 3.282, 4.587], [2.595, 5.125, 10.317]], "Zr": [[7.802, 7.435, 9.234], [6.381, 5.266, 6.758], [0.52, 7.149, 9.042], [2.847, 6.538, 2.347], [7.139, 2.055, 7.087], [1.127, 10.738, 6.991]]}}, "structure_relaxed_by_dft": {"cubic_cell_side_angstrom": 11.156, "positions_angstrom": {"B": [[4.279, 10.51, 9.616], [4.512, 3.982, 8.724], [9.459, 3.571, 1.471], [9.768, 7.662, 3.53], [9.88, 0.592, 7.44], [6.548, 2.428, 10.952], [9.415, 9.457, 8.66], [4.873, 1.66, 9.422], [0.879, 8.183, 6.064], [0.205, 4.949, 0.14], [8.26, 6.414, 4.918]], "N": [[6.87, 6.069, 4.866], [8.481, 4.174, 2.431], [10.459, 4.551, 1.187]], "O": [[2.434, 0.682, 5.986], [5.893, 9.329, 6.535], [9.2, 5.552, 5.483], [1.229, 9.236, 5.167], [2.293, 11.083, 3.527], [0.264, 7.037, 5.674], [8.719, 7.623, 4.414], [11.101, 6.148, 10.682], [3.809, 9.506, 4.927], [10.294, 6.452, 3.122], [2.359, 8.405, 2.9], [6.299, 0.445, 7.663], [4.784, 4.976, 7.866], [10.497, 5.315, 7.623], [3.435, 4.162, 4.982], [8.634, 5.673, 9.503], [7.803, 9.503, 8.47], [2.081, 5.976, 9.041], [5.809, 3.346, 5.874], [10.043, 10.36, 7.738], [1.617, 10.819, 8.851], [6.766, 7.769, 10.903], [9.891, 3.418, 9.385], [1.105, 8.512, 7.346], [1.822, 5.08, 3.153], [8.537, 10.81, 3.673], [6.803, 6.902, 7.754], [1.351, 4.264, 10.974], [9.668, 9.626, 10.086], [0.775, 10.687, 0.165], [3.417, 10.087, 10.591], [10.936, 1.031, 6.707], [3.724, 4.072, 9.833], [7.598, 2.297, 10.04], [6.028, 11.004, 4.444], [10.085, 0.945, 10.117], [8.718, 6.748, 1.132], [1.391, 8.508, 10.163], [5.142, 2.724, 8.53], [7.725, 9.076, 1.843], [5.981, 8.467, 4.047], [9.604, 10.816, 1.281], [7.819, 1.515, 5.379], [9.709, 8.043, 8.428], [4.101, 0.623, 9.077], [4.162, 1.805, 4.28], [9.279, 2.439, 0.772], [5.255, 9.695, 9.106], [6.547, 3.253, 0.86], [7.16, 1.742, 2.866], [1.654, 2.485, 4.092], [7.979, 4.099, 7.554], [4.353, 6.417, 3.638], [3.135, 6.046, 0.448], [10.127, 8.837, 2.953], [6.403, 6.758, 2.188], [8.859, 1.353, 7.845], [0.669, 4.509, 5.444], [5.436, 1.692, 10.66], [5.67, 3.814, 3.314]], "Si": [[8.988, 9.897, 2.439], [6.345, 10.03, 7.924], [6.968, 3.303, 2.436], [2.636, 1.231, 4.474], [5.896, 6.894, 3.724], [5.432, 9.615, 5.007], [7.37, 0.692, 4.079], [1.879, 4.066, 4.417], [9.256, 4.608, 8.502], [10.751, 5.577, 5.997], [9.433, 5.603, 2.02], [2.451, 9.541, 4.03], [7.353, 7.63, 1.222], [9.221, 2.268, 10.312], [10.338, 10.781, 11.011], [1.824, 10.049, 10.264], [4.78, 3.28, 4.6], [2.596, 5.144, 10.337]], "Zr": [[7.841, 7.462, 9.269], [6.411, 5.278, 6.763], [0.501, 7.191, 9.1], [2.873, 6.53, 2.359], [7.163, 2.08, 7.117], [1.121, 10.75, 6.994]]}}, "run_times": ["melt and quench on the learned potential PET-MAD-S 1.6 (with VASP's single points, to correct its pressure), 6 runs (98 to 103 atoms): 3,060 to 5,364 s each on 4 vCPUs (AMD EPYC, Intel Xeon).", "r²SCAN+rVV10 relaxation in VASP, 6 runs (98 to 103 atoms): 266 to 481 s each on 16 vCPUs (AMD EPYC, Intel Xeon).", "r²SCAN response to a field in VASP, 4 runs (98 to 103 atoms): 816 to 2,800 s each on 16 vCPUs (AMD EPYC, Intel Xeon).", "r²SCAN+rVV10 force constants in VASP, 4 runs (98 to 103 atoms): 631 to 832 s each on 16 vCPUs (AMD EPYC).", "r²SCAN+rVV10 elastic constants in VASP, 4 runs (98 to 103 atoms): 970 to 1,304 s each on 16 vCPUs (AMD EPYC).", "HSE06 levels in VASP, 4 runs (98 to 103 atoms): 112 to 208 s each on 16 vCPUs (AMD EPYC, Intel Xeon).", "r²SCAN optical spectrum in VASP, 4 runs (98 to 103 atoms): 534 to 1,585 s each on 16 vCPUs (AMD EPYC).", "r²SCAN response to a field in VASP (again, by damped steps, as the Born charges had missed their sum rule), 2 runs (98 to 103 atoms): 1,244 to 2,448 s each on 16 vCPUs (AMD EPYC, Intel Xeon).", "r²SCAN+rVV10 elastic constants in VASP, with no result, 2 runs: 772 to 781 s each on 16 vCPUs (AMD EPYC)."]}